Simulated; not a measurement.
{"material": "amorphous Si₉₂Al₈ oxynitride with 90% N", "family": "silicate glasses and oxynitrides", "design": {"base": "Si", "second": "Al", "second_percent": 8, "third": null, "third_percent": 0, "fourth": null, "fourth_percent": 0, "nitrogen": 90}, "nominal_atomic_percent": {"Al": 3.4, "N": 51.73, "O": 5.75, "Si": 39.12}, "method": "One cell of this glass, which learned potentials quenched from the melt and DFT then relaxed. One cell's values scatter about the glass's. Springs kept the hot anions from pairing. So fast a quench leaves more disorder than a real glass has, and the composition may really crystallise or unmix. VASP then calculated the cells in r²SCAN+rVV10 at one k-point, without spin. A cell counts as relaxed if no force is over 0.15 eV/Å. A learned potential proposes how the ions follow a strain or a field, and directions in which it slides are pinned. That can leave one cell's modulus a fifth too high. The moduli are Voigt's averages, an upper bound. Neighbours are counted within 1.32 times the cation's usual distance to its three nearest anions, and their means are over the cations. The mean bond length averages each kind of bond's median. The formation energy is from the elements' crystals and molecules, whose runs had their own cutoff and k-meshes, with no correction. The electrons' responses are plain r²SCAN's. The spectrum is of independent electrons on a finer mesh, with the empty bands raised by HSE06's shift. Tauc's line is fitted where α is 30,000 to 200,000 per cm, and no gap is given where it ends well below the cells' lowest transitions. The index is at 633 nm, from ε∞ in a finite field, with that spectrum's dispersion.", "check_against_measurements": {"summary": "Against measurements on dense films and bulk glasses of oxides and oxynitrides, this method's mean error, and its root-mean-square error in a change, were: density 1% low and 5% (45 cases); Young's modulus 18% low and 21% (29 cases); index 1% high and 3% (34 cases); dielectric constant κ 3% low and 37% (76 cases); Tauc gap 13% low and 23% (31 cases, and 1 with no value). Over amorphous materials of all sorts, they were 1% high and 2% for 50 bond lengths, and 1% high and 13% for 53 coordination numbers. No formation energy or thermal conductivity was compared.", "properties": {"density": {"bar": "met", "least_change_taken_as_resolved": "12%"}, "Young's modulus": {"bar": "missed, with an error in a change of 21% (23% among films), against a bar of 11% and 64% for predicting no change", "least_change_taken_as_resolved": "26%"}, "refractive index": {"bar": "missed, with an error in a change of 4.1% among films, against a bar of 3.5% and 19% for predicting no change", "least_change_taken_as_resolved": "7%"}, "dielectric constant κ": {"bar": "missed, with an error in a change of 37% (45% among films), against a bar of 15% and 90% for predicting no change", "least_change_taken_as_resolved": "45%"}, "Tauc gap": {"bar": "missed, with an error in a change of 23%, against a bar of 9% and 39% for predicting no change", "least_change_taken_as_resolved": "26%"}, "mean bond length": {"bar": "missed, with an error in a change of 2.7% among films, against a bar of 2% and 22% for predicting no change", "least_change_taken_as_resolved": "4%"}, "mean coordination number": {"bar": "missed, with an error in a change of 13% (15% among films), against a bar of 10% and 69% for predicting no change", "least_change_taken_as_resolved": "17%"}}}, "atoms_in_the_cell": {"Al": 4, "N": 52, "O": 6, "Si": 39}, "density_g_per_cm3": 3.056, "youngs_modulus_gpa": 227.213, "mean_coordination": 4.047, "mean_bond_length_angstrom": 1.748, "formation_energy_ev_per_atom": -1.222, "static_dielectric_constant": 8.321, "refractive_index": 2.015, "tauc_gap_ev": 4.513, "bulk_modulus_gpa": 154.222, "shear_modulus_gpa": 90.563, "electronic_dielectric_constant": 3.946, "hse06_gap_between_levels_at_gamma_ev": 4.196, "failures": [], "structure_from_the_learned_potential": {"cubic_cell_side_angstrom": 10.366, "positions_angstrom": {"Al": [[0.038, 4.406, 1.198], [10.104, 1.874, 2.248], [2.075, 10.155, 9.02], [5.828, 5.436, 3.384]], "N": [[10.26, 4.68, 4.426], [7.55, 5.241, 5.009], [9.119, 8.305, 0.803], [1.017, 6.573, 6.455], [4.543, 5.585, 6.653], [0.05, 1.607, 4.006], [5.749, 1.69, 5.155], [5.871, 4.565, 1.721], [6.491, 2.01, 2.586], [2.898, 7.952, 1.243], [6.636, 3.683, 7.531], [8.783, 7.785, 6.398], [3.693, 2.819, 6.373], [3.227, 0.382, 5.323], [10.045, 6.736, 8.919], [3.069, 6.901, 8.691], [1.609, 6.865, 3.568], [9.981, 9.253, 3.149], [5.041, 4.933, 9.466], [5.115, 7.071, 2.972], [0.596, 2.807, 6.518], [3.658, 1.888, 3.055], [1.752, 9.145, 7.601], [0.666, 6.183, 1.038], [9.353, 1.122, 0.669], [8.631, 4.016, 2.312], [1.059, 3.045, 1.854], [9.691, 3.992, 9.934], [4.966, 4.114, 4.188], [2.304, 9.688, 2.923], [2.368, 4.562, 5.349], [5.138, 9.988, 3.437], [2.588, 4.118, 8.295], [7.167, 9.022, 2.598], [8.887, 9.58, 8.8], [5.311, 7.424, 0.113], [8.054, 0.394, 4.3], [8.762, 1.816, 8.456], [7.341, 0.058, 6.899], [8.978, 5.146, 7.324], [6.213, 7.746, 5.208], [3.847, 9.679, 9.542], [0.945, 9.234, 0.013], [8.506, 6.867, 3.476], [9.822, 0.283, 6.369], [3.343, 3.287, 0.55], [4.736, 2.213, 9.096], [8.534, 2.682, 5.829], [3.45, 8.02, 6.113], [7.194, 2.967, 10.318], [0.979, 9.231, 5.137], [5.622, 7.533, 8.061]], "O": [[2.431, 0.824, 0.925], [7.606, 5.878, 9.613], [3.498, 5.704, 1.516], [2.112, 1.549, 8.811], [4.75, 0.318, 7.353], [6.443, 0.28, 9.502]], "Si": [[5.2, 2.501, 3.673], [9.937, 0.013, 4.594], [2.026, 6.602, 1.909], [3.537, 0.258, 3.653], [8.826, 9.416, 7.035], [2.26, 9.575, 1.227], [2.58, 2.313, 1.736], [6.807, 0.301, 3.106], [7.792, 4.194, 6.494], [9.575, 9.836, 0.025], [9.663, 1.831, 7.033], [2.235, 7.524, 7.295], [0.064, 7.474, 0.041], [9.853, 6.64, 7.194], [4.392, 1.319, 6.137], [4.064, 4.319, 5.569], [4.99, 7.296, 6.414], [8.838, 2.504, 9.974], [8.773, 5.136, 3.665], [7.788, 7.039, 5.138], [7.699, 0.428, 8.51], [9.049, 5.283, 9.041], [4.412, 7.241, 1.487], [3.106, 2.759, 9.262], [4.461, 4.507, 0.782], [1.162, 8.607, 3.648], [2.132, 3.462, 6.709], [6.143, 6.443, 9.347], [8.711, 8.327, 2.481], [5.846, 8.445, 3.606], [7.085, 3.356, 1.628], [1.252, 5.741, 4.91], [10.18, 2.998, 4.952], [6.049, 3.349, 9.007], [3.765, 5.368, 8.216], [4.924, 0.534, 8.95], [2.381, 9.48, 6.028], [7.35, 1.212, 5.585], [4.334, 8.074, 9.174]]}}, "structure_relaxed_by_dft": {"cubic_cell_side_angstrom": 10.328, "positions_angstrom": {"Al": [[10.244, 4.377, 1.274], [0.191, 1.492, 2.063], [1.954, 10.129, 8.935], [5.851, 5.408, 3.419]], "N": [[10.216, 4.681, 4.402], [7.502, 5.265, 4.968], [9.071, 8.222, 0.756], [1.012, 6.545, 6.412], [4.536, 5.579, 6.663], [0.098, 1.577, 3.902], [5.729, 1.644, 5.173], [5.822, 4.543, 1.75], [6.538, 2.021, 2.61], [2.85, 7.834, 1.169], [6.589, 3.656, 7.48], [8.762, 7.754, 6.387], [3.668, 2.787, 6.367], [3.251, 0.364, 5.278], [10.024, 6.68, 8.867], [3.008, 6.884, 8.678], [1.618, 6.84, 3.534], [10.034, 9.305, 2.992], [5.018, 4.929, 9.449], [5.125, 7.046, 3.01], [0.587, 2.789, 6.448], [3.696, 1.891, 3.005], [1.768, 9.118, 7.523], [0.62, 6.125, 1.031], [9.363, 1.076, 0.62], [8.525, 4.197, 2.274], [1.044, 3.143, 1.94], [9.652, 3.955, 9.914], [5.005, 4.082, 4.232], [2.485, 9.575, 2.828], [2.384, 4.549, 5.315], [5.19, 9.98, 3.4], [2.55, 4.114, 8.261], [7.187, 9.008, 2.551], [8.829, 9.537, 8.753], [5.268, 7.4, 0.171], [8.059, 0.338, 4.305], [8.699, 1.813, 8.404], [7.284, 0.047, 6.879], [8.934, 5.106, 7.285], [6.206, 7.777, 5.221], [3.693, 9.706, 9.761], [0.94, 9.173, 10.304], [8.536, 6.932, 3.511], [9.79, 0.27, 6.326], [3.327, 3.267, 0.551], [4.701, 2.233, 9.071], [8.494, 2.668, 5.757], [3.423, 7.964, 6.053], [7.168, 2.955, 10.293], [0.998, 9.227, 5.029], [5.529, 7.573, 8.087]], "O": [[1.961, 0.922, 1.152], [7.567, 5.87, 9.556], [3.475, 5.626, 1.591], [2.067, 1.545, 8.854], [4.588, 0.264, 7.435], [6.371, 0.248, 9.492]], "Si": [[5.223, 2.488, 3.684], [9.929, 0.025, 4.541], [1.988, 6.512, 1.878], [3.594, 0.262, 3.61], [8.779, 9.384, 7.001], [2.372, 9.529, 1.093], [2.549, 2.42, 1.8], [6.847, 0.314, 3.074], [7.75, 4.174, 6.442], [9.531, 9.76, 10.325], [9.608, 1.83, 6.978], [2.218, 7.483, 7.252], [0.074, 7.409, 0.02], [9.817, 6.59, 7.16], [4.373, 1.283, 6.16], [4.075, 4.295, 5.583], [4.967, 7.296, 6.405], [8.814, 2.466, 9.939], [8.747, 5.194, 3.645], [7.768, 7.062, 5.128], [7.631, 0.417, 8.486], [9.015, 5.236, 9.007], [4.37, 7.182, 1.549], [3.06, 2.776, 9.237], [4.449, 4.482, 0.796], [1.235, 8.601, 3.542], [2.108, 3.456, 6.666], [6.106, 6.462, 9.341], [8.732, 8.321, 2.432], [5.875, 8.436, 3.589], [7.082, 3.39, 1.636], [1.254, 5.723, 4.87], [10.164, 2.968, 4.837], [6.038, 3.349, 8.979], [3.737, 5.358, 8.209], [4.839, 0.557, 9.019], [2.393, 9.425, 5.948], [7.333, 1.189, 5.563], [4.23, 8.044, 9.246]]}}, "run_times": ["melt and quench on the learned potential PET-MAD-S 1.6 (with VASP's single points, to correct its pressure), 6 runs (99 to 101 atoms): 4,069 to 7,776 s each on 4 vCPUs (AMD EPYC, Intel Xeon).", "r²SCAN+rVV10 relaxation in VASP, 6 runs (99 to 101 atoms): 226 to 333 s each on 16 vCPUs (AMD EPYC, Intel Xeon).", "r²SCAN response to a field in VASP, 4 runs (99 to 101 atoms): 756 to 1,053 s each on 16 vCPUs (AMD EPYC, Intel Xeon).", "r²SCAN+rVV10 force constants in VASP, 4 runs (99 to 101 atoms): 404 to 623 s each on 16 vCPUs (AMD EPYC, Intel Xeon).", "r²SCAN+rVV10 elastic constants in VASP, 6 runs (99 to 101 atoms): 614 to 1,140 s each on 16 vCPUs (AMD EPYC).", "HSE06 levels in VASP, 4 runs (99 to 101 atoms): 87 to 235 s each on 16 vCPUs (AMD EPYC).", "r²SCAN optical spectrum in VASP, 4 runs (99 to 101 atoms): 284 to 1,011 s each on 16 vCPUs (AMD EPYC)."]}